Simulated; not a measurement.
{"formula": "KNaAsSe3", "space_group": "Cmcm", "property": "relaxed structure and formation energy", "method": {"name": "r²SCAN+rVV10", "program": "dft"}, "notes": ["A learned potential took the relaxation's first steps, and DFT finished it. No distortion of lower symmetry was looked for, except any that an order of spins or orbitals brings, so the crystal may be unstable against one.", "The hull is built from a list of measured and predicted phases of these elements, in the same method. Most of those were relaxed by a learned potential and then loosely by DFT, which in a few left the potential's cell as it was.", "The states at the Fermi level are averaged over about 0.1 eV.", "A label such as Se1 counts that element's sites, in the structure's order.", "The formation energy is relative to bcc K, bcc Na, grey As and trigonal Se.", "Our list of phases has no other structure of this formula, so none was compared."], "structure": {"cell": {"a": 4.488, "b": 13.49, "c": 11.232}, "sites": [["K", "4c", 0, 0.2634, 0.25], ["Na", "4a", 0, 0, 0], ["As", "4c", 0, 0.5424, 0.25], ["Se", "4c", 0, 0.9536, 0.25], ["Se", "8f", 0, 0.3576, 0.5819]], "relaxed_in": "r²SCAN+rVV10", "before_relaxation": {"source": "a calculated one from the Alexandria database", "space_group": "Cmcm", "cell": {"a": 4.509, "b": 14.304, "c": 11.777}, "sites": [["K", "4c", 0, 0.2531, 0.25], ["Na", "4a", 0, 0, 0], ["As", "4c", 0, 0.5363, 0.25], ["Se", "4c", 0, 0.9491, 0.25], ["Se", "8f", 0, 0.3675, 0.5885]]}}, "values": {"formation_energy_eV_per_atom": -0.797, "energy_above_hull_meV_per_atom": 35, "cohesive_energy_eV_per_atom": 3.0, "band_gap_eV": 0.0, "states_at_fermi_level_per_eV_per_atom": 0.07, "unenhanced_sommerfeld_coefficient_mJ_per_K2_per_mol_of_atoms": 0.17, "density_g_per_cm3": 3.65, "volume_Å3_per_atom": 28.34, "magnetic_order": "none", "dimensions_of_bonding": 3, "is_polar": false, "nearest_neighbours_Å": {"As–Se": 2.32, "Na–Se": 2.88, "K–Se": 3.36}, "neighbours": {"K": "8 Se (4 at 3.36, 2 at 3.41 and 2 at 3.94 Å) and 3 As (2 at 3.73 and 1 at 3.76 Å) [1 more Se at 4.18 Å]", "Na": "6 Se (2 at 2.88 and 4 at 3.09 Å) [NaSe₆ octahedron, angles 81 to 99°]", "As": "4 Se (2 at 2.32 and 2 at 2.54 Å) and 3 K (2 at 3.73 and 1 at 3.76 Å)", "Se1": "2 As at 2.54 Å (124° apart), 2 Na at 2.88 Å and 2 K at 3.41 Å", "Se2": "1 As at 2.32 Å, 2 Na at 3.09 Å and 3 K (2 at 3.36 and 1 at 3.94 Å)"}, "lowest_mixture_of_other_formulas": [{"formula": "K3AsSe4", "space_group": "Pnma", "share_of_atoms": 0.444, "formation_energy_eV_per_atom": -0.971, "structure_is_from": "the Materials Project"}, {"formula": "NaAsSe2", "space_group": "Pc", "share_of_atoms": 0.333, "formation_energy_eV_per_atom": -0.64, "structure_is_from": "the Materials Project"}, {"formula": "Na3AsSe4", "space_group": "I-43m", "share_of_atoms": 0.222, "formation_energy_eV_per_atom": -0.841, "structure_is_by_analogy": true}], "energy_above_that_mixture_meV_per_atom": 35}, "notes_on_the_results": {"notes": ["Through its 6 Se, Na shares edges with 2 Na and 4 As, and corners with 2 Na (Na–Se–Na 155°). Through its 4 Se, As shares edges with 4 Na, and corners with 2 As (As–Se–As 124°). That count leaves out K.", "No moments survive from a start with parallel spins."], "on_the_method": {"known_error": "On compounds with a large volume per atom in our tests, it missed measured formation enthalpies by 0.06 eV per atom and volumes by 1.7% on average. Its competing phases and elements may have used any of our builds. Put on one zero, their energies agreed within 0.13 meV per atom in nine of ten, but about one magnetic run in fifty ended in another state."}}, "run_times": {"relaxation_and_ground_state": ["The learned potential PET-MAD, first guess at the structure, which DFT may not use (12 atoms): 14 s on 4 vCPUs (AMD EPYC).", "r²SCAN+rVV10 single point, 2 runs (12 atoms): 17 s (24 k-points, spin-polarised) and 31 s (96 k-points, light settings) on 4 vCPUs (Intel Xeon).", "r²SCAN+rVV10 single point, 2 runs (12 atoms): 13 s (96 k-points, spin-polarised, light settings) and 15 s (288 k-points) on 16 vCPUs (Intel Xeon).", "r²SCAN+rVV10 relaxation (12 atoms, 108 k-points, 7 steps): 30 s on 16 vCPUs (Intel Xeon).", "r²SCAN+rVV10 single point with band energies (12 atoms, 144 k-points, bands at 140 k-points): 20 s on 16 vCPUs (Intel Xeon).", "Together these used 25 vCPU-minutes."]}}